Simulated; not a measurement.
{"material": "YCu₅ on In₂AsP(001)", "family": "metallic compounds on III–V and II–VI semiconductors", "design": {"semiconductor": "In2AsP", "face": "(001)", "contact": "YCu5"}, "name": "YCu₅ on In₂AsP(001)", "semiconductor": "In2AsP", "semiconductor_face": "(001)", "contact": "YCu5", "contact_structure": "relaxed from COD 2106139", "contact_space_group": "P6/mmm", "spin": "none, so any magnetic order is left out", "terminating_element": null, "segregated_element": null, "method": "Periodic cells of alternating semiconductor and contact, each with two interfaces and its own orientation of the contact, which takes the strain. The learned potential PET-MAD chose each cell's endings and arrangement. Our DFT code then relaxed all but the semiconductor's middle in r²SCAN (PAW, 480 eV). A barrier joins r²SCAN's Fermi level to the bulk's HSE06 band edges through the electrostatic potential in that middle, with spin–orbit coupling in the valence edge. It and the interface energy are means of the cell's two interfaces. The interface energy is against the bulk semiconductor and the strained contact, whose strain energy is the learned potential's, at the chemical potentials given, which are in the middle of any range that is left free, and against the pure element for any added atoms. That with no reservoir has each cell at the potentials that favour it least, of those that the two crystals allow with the difference between the two mixed elements held as given. A relaxation has settled once its forces are under 0.12 eV/Å and the next step promises under 0.03 eV, or once they are under 0.35 eV/Å and two steps have gained under 0.03 eV.", "check_against_measurements": {"summary": "This method failed its comparison with measurements on such contacts. Against 47 published barriers of cleanly laid contacts on III–V crystals, nearly all pure metals and two on an antimony-covered face, it was 0.30 eV off (root mean square), and 0.19 eV too low on average. The difference between two contacts on one crystal was 0.22 eV off, which is worse than the 0.17 eV of predicting none, though the difference between two semiconductors under one metal did beat that. These compounds, the ordered alloys and interface energies are unchecked. So these values are this method's, and aren't known to be a real contact's.", "properties": {}}, "notes": ["arsenic's chemical potential is against its layers as r²SCAN relaxed them, which lie much further apart than in grey arsenic", "every interface is clean and at 0 K; the search lets the outer 3 to 4 Å of each crystal mix, which for a reactive metal can take up most or all of the contact, as that may be only 11 Å thick", "the search is short and can miss the lowest arrangement, and the barriers have no image lowering or band bending", "the k-mesh is shifted to leave out the zone's centre, so states at a band's very edge aren't sampled; a negative barrier means that the Fermi level lies in the band, and its size is rough", "VASP supplied the band edges' small steps from the k-mesh to the true extrema, and the spin–orbit shift", "the two mixed elements' chemical potentials differ as the energies of formation of InAs and InP do, or as nearly as the contact allows", "In₂AsP is an ordered crystal, which stands for the alloy with equal parts"], "caution": "Some of these results are doubtful; see the notes after them.", "electron_barrier_eV": -0.07, "hole_barrier_eV": 0.82, "hse06_band_gap_eV": 0.75, "interface_energy_J_per_m2": -0.12, "interface_energy_with_no_reservoir_J_per_m2": 0.33, "values_are": "means over the cells", "cells_without_a_result": 0, "barrier_standard_error_eV": 0.14, "barrier_standard_error_is": "from these cells' scatter", "chemical_potentials_against_the_elements_eV": {"In": -0.37, "As": -0.39, "P": -0.37, "Y": -0.6, "Cu": -0.12}, "cells": [{"contact_face": "(11-20)", "contact_strains_percent": [5.2, -1.8], "area_angstrom2": 72.2, "formula": "As21Cu52In36P21Y14", "electron_barrier_eV": 0.07, "hole_barrier_eV": 0.68, "interface_energy_J_per_m2": -0.25, "rough_electron_barriers_at_the_semiconductors_upper_and_lower_faces_from_the_field_in_its_middle_eV": [0.01, 0.14], "k_mesh": [4, 4, 1], "largest_force_eV_per_angstrom": 0.027, "relaxation_settled": true, "thickest_mixed_layer_angstrom": 3.9, "contact_atoms": 66, "contact_atoms_over_3.6_angstrom_from_the_semiconductors": 32, "structure_from_the_learned_potential": {"lattice_angstrom": [[8.495, 0.0, 0.0], [0.0, 8.496, 0.0], [-1.572, 0.964, 42.621]], "species": ["Cu", "Cu", "Cu", "Cu", "Y", "Cu", "Cu", "Y", "P", "Cu", "Cu", "Cu", "P", "Cu", "Y", "Cu", "Cu", "Cu", "P", "Y", "P", "P", "Cu", "In", "Y", "In", "In", "In", "As", "As", "As", "As", "In", "In", "In", "In", "P", "P", "P", "P", "In", "In", "In", "In", "As", "As", "As", "As", "In", "In", "In", "In", "P", "P", "P", "P", "In", "In", "In", "In", "As", "As", "As", "As", "In", "In", "In", "In", "P", "P", "P", "P", "In", "In", "In", "In", "As", "As", "As", "As", "In", "In", "In", "In", "P", "P", "P", "P", "In", "In", "In", "Y", "As", "In", "As", "As", "Cu", "Y", "Y", "Cu", "Cu", "As", "As", "Cu", "Cu", "Cu", "Cu", "Cu", "Cu", "Cu", "Cu", "Cu", "Cu", "Cu", "Y", "Y", "Cu", "Cu", "Cu", "Cu", "Y", "Y", "Cu", "Cu", "Cu", "Cu", "Cu", "Cu", "Cu", "Cu", "Cu", "Cu", "Y", "Y", "Cu", "Cu", "Cu", "Cu", "Cu", "Cu", "Cu", "Cu", "Cu", "Cu"], "cartesian_positions_angstrom": [[7.847, 0.142, -17.743], [5.765, 7.304, -17.784], [3.705, 0.328, -17.67], [5.845, 1.6, -17.56], [5.959, 4.448, -17.49], [1.52, 7.437, -17.376], [1.575, 1.598, -17.314], [1.694, 4.537, -17.318], [3.73, 6.754, -16.649], [7.778, 6.344, -16.37], [3.856, 2.391, -16.306], [7.925, 2.151, -16.275], [0.138, 8.387, -15.58], [3.948, 4.831, -15.468], [5.86, 8.248, -15.06], [8.301, 4.162, -14.952], [5.907, 2.904, -14.939], [2.012, 2.832, -14.782], [6.28, 5.313, -14.7], [2.454, 7.865, -14.402], [1.893, 5.074, -14.229], [4.042, 1.777, -13.948], [8.348, 6.438, -13.925], [8.166, 1.92, -13.588], [4.212, 4.331, -12.692], [4.39, 7.938, -11.973], [8.429, 8.079, -11.87], [0.043, 4.848, -11.819], [6.241, 4.285, -10.631], [2.178, 8.506, -10.533], [2.28, 4.292, -10.563], [6.356, 8.515, -10.352], [6.362, 6.31, -8.918], [6.374, 2.252, -8.948], [2.134, 6.372, -8.949], [2.117, 2.19, -8.987], [8.495, 6.372, -7.501], [8.495, 2.124, -7.501], [4.247, 6.372, -7.501], [4.247, 2.124, -7.501], [0.0, 0.0, -6.048], [8.495, 4.248, -6.048], [4.247, 0.0, -6.048], [4.247, 4.248, -6.048], [6.371, 8.496, -4.501], [6.371, 4.248, -4.501], [2.124, 8.496, -4.501], [2.124, 4.248, -4.501], [6.371, 6.372, -2.952], [6.371, 2.124, -2.952], [2.124, 6.372, -2.952], [2.124, 2.124, -2.952], [8.495, 6.372, -1.5], [8.495, 2.124, -1.5], [4.247, 6.372, -1.5], [4.247, 2.124, -1.5], [0.0, 0.0, -0.047], [8.495, 4.248, -0.047], [4.247, 0.0, -0.047], [4.247, 4.248, -0.047], [6.371, 8.496, 1.5], [6.371, 4.248, 1.5], [2.124, 8.496, 1.5], [2.124, 4.248, 1.5], [6.371, 6.372, 3.048], [6.371, 2.124, 3.048], [2.124, 6.372, 3.048], [2.124, 2.124, 3.048], [8.495, 6.372, 4.501], [8.495, 2.124, 4.501], [4.247, 6.372, 4.501], [4.247, 2.124, 4.501], [0.0, 0.0, 5.954], [8.495, 4.248, 5.954], [4.247, 0.0, 5.954], [4.247, 4.248, 5.954], [6.371, 8.496, 7.501], [6.371, 4.248, 7.501], [2.124, 8.496, 7.501], [2.124, 4.248, 7.501], [6.431, 6.387, 9.038], [6.372, 2.106, 9.039], [2.06, 6.379, 9.049], [2.11, 2.117, 9.034], [8.489, 2.226, 10.471], [4.25, 6.289, 10.437], [8.491, 6.643, 10.574], [4.239, 1.937, 10.54], [8.342, 4.411, 11.762], [4.299, 4.144, 11.814], [4.215, 8.293, 12.068], [0.059, 0.33, 12.449], [6.347, 3.797, 13.494], [2.051, 3.755, 13.554], [6.356, 7.623, 13.821], [2.161, 7.432, 13.865], [6.368, 1.476, 14.584], [4.366, 5.521, 14.948], [8.266, 5.448, 15.008], [4.287, 8.472, 15.009], [2.123, 1.142, 15.056], [0.1, 2.42, 15.161], [4.116, 2.575, 15.28], [-0.005, 8.294, 15.345], [6.312, 7.686, 16.35], [6.36, 3.285, 16.366], [2.171, 7.557, 16.378], [2.05, 3.366, 16.404], [8.472, 6.874, 17.533], [6.349, 5.465, 17.543], [4.245, 6.808, 17.543], [4.219, 4.071, 17.569], [8.462, 4.132, 17.635], [2.101, 5.463, 17.628], [4.203, 1.141, 17.709], [8.482, 1.236, 17.779], [6.356, 7.594, 18.821], [2.099, 7.595, 18.839], [6.35, 3.343, 18.844], [2.09, 3.35, 18.895], [4.229, 5.455, 20.048], [8.472, 5.478, 20.095], [4.226, 2.656, 20.081], [8.469, 2.656, 20.179], [4.229, 8.265, 20.138], [8.467, 8.297, 20.174], [6.346, 1.209, 20.122], [2.1, 1.219, 20.127], [6.351, 3.34, 21.336], [2.1, 3.337, 21.384], [6.354, 7.555, 21.318], [2.094, 7.573, 21.301], [4.244, 1.263, 22.524], [8.466, 1.246, 22.658], [4.228, 6.859, 22.557], [8.447, 6.833, 22.608], [4.22, 4.089, 22.575], [8.48, 4.117, 22.646], [6.346, 5.422, 22.558], [2.103, 5.468, 22.564], [6.383, 7.471, 23.811], [2.03, 7.622, 23.693], [6.401, 3.327, 23.835], [2.091, 3.414, 23.881]]}, "structure_relaxed_in_r2scan": {"lattice_angstrom": [[8.495, 0.0, 0.0], [0.0, 8.496, 0.0], [-1.604, 0.963, 42.594]], "species": ["Cu", "Cu", "Cu", "Cu", "Y", "Cu", "Cu", "Y", "P", "Cu", "Cu", "Cu", "P", "Cu", "Y", "Cu", "Cu", "Cu", "P", "Y", "P", "P", "Cu", "In", "Y", "In", "In", "In", "As", "As", "As", "As", "In", "In", "In", "In", "P", "P", "P", "P", "In", "In", "In", "In", "As", "As", "As", "As", "In", "In", "In", "In", "P", "P", "P", "P", "In", "In", "In", "In", "As", "As", "As", "As", "In", "In", "In", "In", "P", "P", "P", "P", "In", "In", "In", "In", "As", "As", "As", "As", "In", "In", "In", "In", "P", "P", "P", "P", "In", "In", "In", "Y", "As", "In", "As", "As", "Cu", "Y", "Y", "Cu", "Cu", "As", "As", "Cu", "Cu", "Cu", "Cu", "Cu", "Cu", "Cu", "Cu", "Cu", "Cu", "Cu", "Y", "Y", "Cu", "Cu", "Cu", "Cu", "Y", "Y", "Cu", "Cu", "Cu", "Cu", "Cu", "Cu", "Cu", "Cu", "Cu", "Cu", "Y", "Y", "Cu", "Cu", "Cu", "Cu", "Cu", "Cu", "Cu", "Cu", "Cu", "Cu"], "cartesian_positions_angstrom": [[7.853, 0.122, -17.746], [5.757, 7.274, -17.751], [3.727, 0.295, -17.632], [5.864, 1.57, -17.558], [5.985, 4.392, -17.54], [1.528, 7.417, -17.353], [1.604, 1.575, -17.275], [1.685, 4.5, -17.333], [3.701, 6.741, -16.608], [7.738, 6.317, -16.36], [3.866, 2.354, -16.309], [7.947, 2.149, -16.272], [0.111, 8.344, -15.6], [3.985, 4.754, -15.534], [5.846, 8.228, -15.015], [8.29, 4.173, -14.937], [5.92, 2.912, -14.943], [2.031, 2.826, -14.779], [6.261, 5.325, -14.738], [2.442, 8.012, -14.395], [1.928, 5.109, -14.324], [4.077, 1.813, -13.984], [8.393, 6.422, -13.926], [8.202, 1.891, -13.627], [4.171, 4.377, -12.73], [4.414, 7.924, -11.985], [8.432, 8.054, -11.91], [0.015, 4.714, -11.88], [6.194, 4.288, -10.628], [2.188, 8.49, -10.565], [2.266, 4.267, -10.57], [6.374, 8.516, -10.37], [6.362, 6.315, -8.93], [6.373, 2.245, -8.958], [2.135, 6.356, -8.969], [2.118, 2.16, -8.996], [8.495, 6.372, -7.501], [8.495, 2.124, -7.501], [4.247, 6.372, -7.501], [4.247, 2.124, -7.501], [0.0, 0.0, -6.048], [8.495, 4.248, -6.048], [4.247, 0.0, -6.048], [4.247, 4.248, -6.048], [6.371, 8.496, -4.501], [6.371, 4.248, -4.501], [2.124, 8.496, -4.501], [2.124, 4.248, -4.501], [6.371, 6.372, -2.952], [6.371, 2.124, -2.952], [2.124, 6.372, -2.952], [2.124, 2.124, -2.952], [8.495, 6.372, -1.5], [8.495, 2.124, -1.5], [4.247, 6.372, -1.5], [4.247, 2.124, -1.5], [0.0, 0.0, -0.047], [8.495, 4.248, -0.047], [4.247, 0.0, -0.047], [4.247, 4.248, -0.047], [6.371, 8.496, 1.5], [6.371, 4.248, 1.5], [2.124, 8.496, 1.5], [2.124, 4.248, 1.5], [6.371, 6.372, 3.048], [6.371, 2.124, 3.048], [2.124, 6.372, 3.048], [2.124, 2.124, 3.048], [8.495, 6.372, 4.501], [8.495, 2.124, 4.501], [4.247, 6.372, 4.501], [4.247, 2.124, 4.501], [0.0, 0.0, 5.954], [8.495, 4.248, 5.954], [4.247, 0.0, 5.954], [4.247, 4.248, 5.954], [6.371, 8.496, 7.501], [6.371, 4.248, 7.501], [2.124, 8.496, 7.501], [2.124, 4.248, 7.501], [6.421, 6.394, 9.036], [6.382, 2.107, 9.067], [2.062, 6.381, 9.063], [2.114, 2.114, 9.06], [8.502, 2.23, 10.519], [4.262, 6.303, 10.43], [8.467, 6.65, 10.557], [4.244, 1.983, 10.562], [8.344, 4.437, 11.82], [4.298, 4.178, 11.884], [4.214, 8.306, 12.047], [0.012, 0.284, 12.456], [6.363, 3.695, 13.508], [2.065, 4.376, 13.572], [6.342, 7.525, 13.855], [2.181, 7.448, 13.857], [6.369, 1.324, 14.784], [4.485, 5.417, 15.051], [8.176, 5.363, 15.118], [4.258, 8.382, 14.982], [2.142, 1.132, 15.14], [0.11, 2.346, 15.107], [4.158, 2.522, 15.329], [0.006, 8.251, 15.356], [6.3, 7.656, 16.368], [6.381, 3.209, 16.43], [2.193, 7.509, 16.366], [2.032, 3.412, 16.316], [8.476, 6.88, 17.575], [6.349, 5.423, 17.565], [4.241, 6.778, 17.6], [4.209, 4.034, 17.641], [8.465, 4.103, 17.716], [2.091, 5.438, 17.626], [4.22, 1.104, 17.728], [8.494, 1.229, 17.769], [6.364, 7.57, 18.827], [2.093, 7.575, 18.839], [6.354, 3.334, 18.888], [2.088, 3.31, 18.865], [4.228, 5.436, 20.107], [8.512, 5.477, 20.136], [4.221, 2.636, 20.086], [8.456, 2.629, 20.191], [4.216, 8.232, 20.139], [8.459, 8.298, 20.18], [6.33, 1.184, 20.106], [2.099, 1.198, 20.099], [6.335, 3.298, 21.356], [2.096, 3.306, 21.369], [6.339, 7.531, 21.307], [2.088, 7.564, 21.311], [4.218, 1.219, 22.516], [8.485, 1.238, 22.683], [4.21, 6.84, 22.562], [8.428, 6.828, 22.6], [4.206, 4.034, 22.562], [8.476, 4.096, 22.622], [6.335, 5.393, 22.574], [2.096, 5.442, 22.553], [6.362, 7.453, 23.803], [2.0, 7.592, 23.709], [6.404, 3.307, 23.841], [2.078, 3.381, 23.867]]}}, {"contact_face": "(0001)", "contact_strains_percent": [2.0, -1.8], "area_angstrom2": 108.3, "formula": "As31Cu79In54P28Y22", "electron_barrier_eV": -0.21, "hole_barrier_eV": 0.96, "interface_energy_J_per_m2": 0.02, "rough_electron_barriers_at_the_semiconductors_upper_and_lower_faces_from_the_field_in_its_middle_eV": [-0.3, -0.13], "k_mesh": [4, 2, 1], "largest_force_eV_per_angstrom": 0.063, "relaxation_settled": true, "thickest_mixed_layer_angstrom": 2.7, "contact_atoms": 101, "contact_atoms_over_3.6_angstrom_from_the_semiconductors": 61, "structure_from_the_learned_potential": {"lattice_angstrom": [[0.0, 8.496, 0.0], [-12.742, -4.248, 0.0], [-0.575, -3.395, 41.997]], "species": ["Cu", "Cu", "Cu", "Cu", "Cu", "Cu", "Cu", "Cu", "Cu", "Cu", "Cu", "Cu", "Cu", "Cu", "Cu", "Cu", "Y", "P", "Y", "P", "Cu", "Cu", "Y", "Cu", "P", "Cu", "Cu", "Cu", "Cu", "Y", "Y", "As", "P", "Y", "In", "In", "In", "In", "In", "In", "As", "As", "As", "As", "As", "As", "In", "In", "In", "In", "In", "In", "P", "P", "P", "P", "P", "P", "In", "In", "In", "In", "In", "In", "As", "As", "As", "As", "As", "As", "In", "In", "In", "In", "In", "In", "P", "P", "P", "P", "P", "P", "In", "In", "In", "In", "In", "In", "As", "As", "As", "As", "As", "As", "In", "In", "In", "In", "In", "In", "P", "P", "P", "P", "P", "P", "In", "In", "In", "In", "In", "In", "As", "As", "As", "As", "As", "As", "In", "In", "In", "In", "In", "In", "P", "P", "P", "P", "P", "P", "In", "In", "In", "In", "In", "In", "Y", "As", "As", "As", "As", "Cu", "Y", "Cu", "Y", "Cu", "Cu", "Cu", "Y", "Y", "Y", "Cu", "As", "As", "Cu", "Cu", "Cu", "Cu", "Cu", "Cu", "Cu", "Cu", "Cu", "Cu", "Cu", "Cu", "Cu", "Cu", "Cu", "Y", "Y", "Y", "Y", "Y", "Cu", "Cu", "Cu", "Cu", "Cu", "Cu", "Cu", "Cu", "Cu", "Cu", "Cu", "Cu", "Cu", "Cu", "Cu", "Cu", "Cu", "Cu", "Cu", "Cu", "Cu", "Cu", "Cu", "Cu", "Cu", "Y", "Y", "Y", "Y", "Y", "Cu", "Cu", "Cu", "Cu", "Cu", "Cu", "Cu", "Cu", "Cu", "Cu"], "cartesian_positions_angstrom": [[-1.368, 4.06, -16.886], [-10.308, 1.966, -16.895], [-8.977, 4.075, -16.898], [-3.946, -0.201, -16.883], [-1.367, -0.136, -16.89], [-7.705, -2.294, -16.843], [-9.013, -0.171, -16.861], [-5.162, 1.943, -16.846], [-6.423, 4.069, -16.811], [-0.075, 1.995, -16.872], [-11.562, -0.156, -16.851], [-11.532, 4.184, -16.81], [-2.67, 6.23, -16.765], [-6.423, -0.182, -16.744], [-3.866, 4.014, -16.656], [-2.665, 1.832, -16.082], [-0.111, 6.506, -15.069], [-10.172, 3.335, -15.013], [-7.744, 1.874, -14.983], [-2.338, 4.897, -14.886], [-7.876, -0.897, -14.858], [-7.805, 4.704, -14.856], [-5.094, 6.095, -14.808], [-10.341, 0.517, -14.826], [-5.351, 3.216, -14.762], [-0.68, 0.936, -14.803], [-0.156, 3.603, -14.787], [-2.726, -0.394, -14.752], [-4.875, 0.805, -14.715], [-10.41, -2.362, -14.616], [-2.76, 2.657, -13.324], [-7.511, -2.338, -13.053], [-12.66, -2.144, -13.028], [-10.51, 2.26, -12.445], [-4.344, -0.302, -12.333], [-8.36, 0.088, -12.24], [-0.446, 8.102, -12.25], [-0.109, 4.617, -12.204], [-7.979, 3.742, -11.988], [-4.369, 5.219, -11.886], [-2.192, 4.209, -10.627], [-10.633, 4.299, -10.64], [-10.608, 0.049, -10.59], [-2.348, 0.008, -10.529], [-6.335, 0.01, -10.549], [-6.158, 4.225, -10.247], [-10.613, -2.107, -8.978], [-10.607, 2.194, -8.95], [-6.389, -2.047, -8.919], [-6.346, 2.026, -8.89], [-2.144, 6.368, -8.965], [-2.135, 2.118, -8.951], [-8.495, -2.124, -7.501], [-8.495, 2.124, -7.501], [-4.247, 6.372, -7.501], [-4.247, 2.124, -7.501], [0.0, 6.372, -7.501], [0.0, 2.124, -7.501], [-8.495, 0.0, -6.048], [-8.495, 4.248, -6.048], [-4.247, 0.0, -6.048], [-4.247, 4.248, -6.048], [0.0, 0.0, -6.048], [0.0, 4.248, -6.048], [-10.618, 0.0, -4.501], [-10.618, 4.248, -4.501], [-6.371, 0.0, -4.501], [-6.371, 4.248, -4.501], [-2.124, 0.0, -4.501], [-2.124, 4.248, -4.501], [-10.618, -2.124, -2.952], [-10.618, 2.124, -2.952], [-6.371, -2.124, -2.952], [-6.371, 2.124, -2.952], [-2.124, 6.372, -2.952], [-2.124, 2.124, -2.952], [-8.495, -2.124, -1.5], [-8.495, 2.124, -1.5], [-4.247, 6.372, -1.5], [-4.247, 2.124, -1.5], [0.0, 6.372, -1.5], [0.0, 2.124, -1.5], [-8.495, 0.0, -0.047], [-8.495, 4.248, -0.047], [-4.247, 0.0, -0.047], [-4.247, 4.248, -0.047], [0.0, 0.0, -0.047], [0.0, 4.248, -0.047], [-10.618, 0.0, 1.5], [-10.618, 4.248, 1.5], [-6.371, 0.0, 1.5], [-6.371, 4.248, 1.5], [-2.124, 0.0, 1.5], [-2.124, 4.248, 1.5], [-10.618, -2.124, 3.048], [-10.618, 2.124, 3.048], [-6.371, -2.124, 3.048], [-6.371, 2.124, 3.048], [-2.124, 6.372, 3.048], [-2.124, 2.124, 3.048], [-8.495, -2.124, 4.501], [-8.495, 2.124, 4.501], [-4.247, 6.372, 4.501], [-4.247, 2.124, 4.501], [0.0, 6.372, 4.501], [0.0, 2.124, 4.501], [-8.495, 0.0, 5.954], [-8.495, 4.248, 5.954], [-4.247, 0.0, 5.954], [-4.247, 4.248, 5.954], [0.0, 0.0, 5.954], [0.0, 4.248, 5.954], [-10.618, 0.0, 7.501], [-10.618, 4.248, 7.501], [-6.371, 0.0, 7.501], [-6.371, 4.248, 7.501], [-2.124, 0.0, 7.501], [-2.124, 4.248, 7.501], [-10.649, -2.136, 9.027], [-10.672, 2.14, 8.987], [-6.397, -2.125, 9.026], [-6.376, 2.129, 9.06], [-2.168, 6.372, 9.049], [-1.976, 2.11, 9.037], [-4.146, 2.131, 10.381], [-0.029, 6.471, 10.445], [-8.572, 2.244, 10.446], [-12.65, -2.262, 10.602], [-8.547, -2.272, 10.644], [-4.319, 6.236, 10.67], [-12.711, 0.035, 11.682], [-8.89, 0.095, 11.726], [-4.057, 0.077, 11.832], [-12.113, 4.051, 12.216], [-9.012, 3.98, 12.385], [-4.362, 3.735, 12.377], [-6.425, 6.236, 12.486], [-6.563, 0.533, 13.089], [-1.993, 4.956, 13.325], [-1.913, 0.714, 13.373], [-10.836, 0.371, 13.564], [-8.302, 4.622, 14.872], [-0.594, 2.888, 14.918], [-0.302, 8.33, 14.923], [-6.162, 2.718, 14.948], [-0.358, 5.799, 14.933], [-3.448, 3.978, 14.967], [-3.451, 1.464, 15.041], [-8.71, -0.858, 15.115], [-2.969, 7.018, 15.067], [-10.486, 2.723, 15.129], [-5.67, -0.205, 15.114], [-5.816, 5.729, 15.154], [-10.838, -2.877, 15.163], [-8.278, 2.817, 16.993], [-1.883, 4.886, 16.985], [-1.912, 0.687, 17.018], [-12.084, 0.694, 17.038], [-0.618, 7.042, 17.014], [-4.457, 4.92, 17.062], [-4.502, 0.691, 17.07], [-3.205, 2.798, 17.052], [-7.048, 0.715, 17.101], [-7.059, 4.934, 17.106], [-10.845, -1.401, 17.125], [-9.531, 4.949, 17.126], [-12.136, -3.565, 17.119], [-5.785, -1.42, 17.172], [-9.576, 0.758, 17.234], [-5.722, 2.85, 19.064], [-3.213, 7.063, 19.006], [-10.834, 2.823, 19.118], [-8.3, -1.408, 19.094], [-0.678, 2.79, 19.003], [-3.223, 1.411, 19.073], [-0.668, 5.666, 19.063], [-8.231, 1.489, 19.132], [-5.747, 5.663, 19.136], [-10.846, -2.839, 19.131], [-3.198, 4.227, 19.073], [-0.644, -0.068, 19.076], [-8.289, 4.222, 19.11], [-5.743, -0.008, 19.131], [-10.908, -0.05, 19.116], [-4.474, 0.704, 21.118], [-1.928, 4.929, 21.1], [-9.568, 0.708, 21.096], [-7.022, 4.942, 21.129], [-12.13, -3.56, 21.118], [-3.196, 2.808, 21.103], [-0.663, 7.056, 21.106], [-8.291, 2.832, 21.155], [-5.751, -1.423, 21.14], [-10.853, -1.429, 21.12], [-4.474, 4.927, 21.132], [-1.937, 0.69, 21.08], [-9.565, 4.945, 21.139], [-7.007, 0.71, 21.147], [-12.137, 0.697, 21.092], [-5.746, 2.819, 23.228], [-3.207, 7.06, 22.986], [-10.844, 2.842, 23.16], [-8.3, -1.404, 23.116], [-0.67, 2.805, 23.106], [-3.24, 1.412, 23.156], [-0.62, 5.649, 23.132], [-8.292, 1.417, 23.152], [-5.79, 5.666, 23.143], [-10.854, -2.816, 23.132], [-3.196, 4.172, 23.144], [-0.676, -0.02, 23.109], [-8.268, 4.245, 23.164], [-5.711, -0.008, 23.171], [-10.873, 0.005, 23.1]]}, "structure_relaxed_in_r2scan": {"lattice_angstrom": [[0.0, 8.496, 0.0], [-12.742, -4.248, 0.0], [-0.566, -3.38, 42.012]], "species": ["Cu", "Cu", "Cu", "Cu", "Cu", "Cu", "Cu", "Cu", "Cu", "Cu", "Cu", "Cu", "Cu", "Cu", "Cu", "Cu", "Y", "P", "Y", "P", "Cu", "Cu", "Y", "Cu", "P", "Cu", "Cu", "Cu", "Cu", "Y", "Y", "As", "P", "Y", "In", "In", "In", "In", "In", "In", "As", "As", "As", "As", "As", "As", "In", "In", "In", "In", "In", "In", "P", "P", "P", "P", "P", "P", "In", "In", "In", "In", "In", "In", "As", "As", "As", "As", "As", "As", "In", "In", "In", "In", "In", "In", "P", "P", "P", "P", "P", "P", "In", "In", "In", "In", "In", "In", "As", "As", "As", "As", "As", "As", "In", "In", "In", "In", "In", "In", "P", "P", "P", "P", "P", "P", "In", "In", "In", "In", "In", "In", "As", "As", "As", "As", "As", "As", "In", "In", "In", "In", "In", "In", "P", "P", "P", "P", "P", "P", "In", "In", "In", "In", "In", "In", "Y", "As", "As", "As", "As", "Cu", "Y", "Cu", "Y", "Cu", "Cu", "Cu", "Y", "Y", "Y", "Cu", "As", "As", "Cu", "Cu", "Cu", "Cu", "Cu", "Cu", "Cu", "Cu", "Cu", "Cu", "Cu", "Cu", "Cu", "Cu", "Cu", "Y", "Y", "Y", "Y", "Y", "Cu", "Cu", "Cu", "Cu", "Cu", "Cu", "Cu", "Cu", "Cu", "Cu", "Cu", "Cu", "Cu", "Cu", "Cu", "Cu", "Cu", "Cu", "Cu", "Cu", "Cu", "Cu", "Cu", "Cu", "Cu", "Y", "Y", "Y", "Y", "Y", "Cu", "Cu", "Cu", "Cu", "Cu", "Cu", "Cu", "Cu", "Cu", "Cu"], "cartesian_positions_angstrom": [[-1.393, 4.033, -16.88], [-10.31, 1.957, -16.911], [-8.97, 4.056, -16.895], [-3.94, -0.221, -16.879], [-1.352, -0.152, -16.899], [-7.716, -2.301, -16.84], [-9.008, -0.178, -16.877], [-5.145, 1.92, -16.852], [-6.423, 4.061, -16.775], [-0.069, 1.984, -16.872], [-11.574, -0.157, -16.86], [-11.534, 4.169, -16.829], [-2.662, 6.216, -16.78], [-6.41, -0.2, -16.716], [-3.869, 4.0, -16.646], [-2.65, 1.807, -16.109], [-0.096, 6.479, -15.068], [-10.158, 3.306, -15.01], [-7.74, 1.849, -14.943], [-2.35, 4.922, -14.903], [-7.924, -0.916, -14.847], [-7.869, 4.719, -14.829], [-5.122, 6.106, -14.826], [-10.326, 0.52, -14.832], [-5.347, 3.17, -14.803], [-0.712, 0.946, -14.778], [-0.177, 3.565, -14.806], [-2.704, -0.442, -14.748], [-4.832, 0.798, -14.71], [-10.473, -2.35, -14.73], [-2.798, 2.694, -13.357], [-7.49, -2.332, -13.026], [-12.659, -2.118, -13.014], [-10.506, 2.297, -12.422], [-4.335, -0.319, -12.337], [-8.408, 0.072, -12.27], [-0.496, 8.125, -12.346], [-0.09, 4.621, -12.23], [-7.927, 3.73, -12.014], [-4.348, 5.215, -11.944], [-2.178, 4.241, -10.626], [-10.634, 4.312, -10.617], [-10.602, 0.066, -10.559], [-2.337, 0.012, -10.538], [-6.354, 0.024, -10.568], [-6.113, 4.218, -10.255], [-10.616, -2.104, -8.989], [-10.606, 2.212, -8.955], [-6.395, -2.047, -8.949], [-6.343, 2.024, -8.908], [-2.146, 6.379, -8.982], [-2.131, 2.13, -8.983], [-8.495, -2.124, -7.501], [-8.495, 2.124, -7.501], [-4.247, 6.372, -7.501], [-4.247, 2.124, -7.501], [0.0, 6.372, -7.501], [0.0, 2.124, -7.501], [-8.495, 0.0, -6.048], [-8.495, 4.248, -6.048], [-4.247, 0.0, -6.048], [-4.247, 4.248, -6.048], [0.0, 0.0, -6.048], [0.0, 4.248, -6.048], [-10.618, 0.0, -4.501], [-10.618, 4.248, -4.501], [-6.371, 0.0, -4.501], [-6.371, 4.248, -4.501], [-2.124, 0.0, -4.501], [-2.124, 4.248, -4.501], [-10.618, -2.124, -2.952], [-10.618, 2.124, -2.952], [-6.371, -2.124, -2.952], [-6.371, 2.124, -2.952], [-2.124, 6.372, -2.952], [-2.124, 2.124, -2.952], [-8.495, -2.124, -1.5], [-8.495, 2.124, -1.5], [-4.247, 6.372, -1.5], [-4.247, 2.124, -1.5], [0.0, 6.372, -1.5], [0.0, 2.124, -1.5], [-8.495, 0.0, -0.047], [-8.495, 4.248, -0.047], [-4.247, 0.0, -0.047], [-4.247, 4.248, -0.047], [0.0, 0.0, -0.047], [0.0, 4.248, -0.047], [-10.618, 0.0, 1.5], [-10.618, 4.248, 1.5], [-6.371, 0.0, 1.5], [-6.371, 4.248, 1.5], [-2.124, 0.0, 1.5], [-2.124, 4.248, 1.5], [-10.618, -2.124, 3.048], [-10.618, 2.124, 3.048], [-6.371, -2.124, 3.048], [-6.371, 2.124, 3.048], [-2.124, 6.372, 3.048], [-2.124, 2.124, 3.048], [-8.495, -2.124, 4.501], [-8.495, 2.124, 4.501], [-4.247, 6.372, 4.501], [-4.247, 2.124, 4.501], [0.0, 6.372, 4.501], [0.0, 2.124, 4.501], [-8.495, 0.0, 5.954], [-8.495, 4.248, 5.954], [-4.247, 0.0, 5.954], [-4.247, 4.248, 5.954], [0.0, 0.0, 5.954], [0.0, 4.248, 5.954], [-10.618, 0.0, 7.501], [-10.618, 4.248, 7.501], [-6.371, 0.0, 7.501], [-6.371, 4.248, 7.501], [-2.124, 0.0, 7.501], [-2.124, 4.248, 7.501], [-10.651, -2.137, 9.049], [-10.667, 2.142, 9.01], [-6.396, -2.122, 9.035], [-6.376, 2.129, 9.076], [-2.171, 6.371, 9.075], [-1.97, 2.112, 9.057], [-4.149, 2.158, 10.375], [-0.026, 6.476, 10.458], [-8.562, 2.233, 10.447], [-12.651, -2.274, 10.616], [-8.537, -2.279, 10.614], [-4.322, 6.232, 10.645], [-12.711, 0.034, 11.704], [-8.866, 0.08, 11.75], [-4.082, 0.083, 11.801], [-12.122, 4.054, 12.259], [-9.047, 4.0, 12.367], [-4.38, 3.746, 12.393], [-6.432, 6.227, 12.459], [-6.545, 0.52, 13.086], [-2.008, 4.965, 13.308], [-1.986, 0.747, 13.377], [-10.838, 0.346, 13.59], [-8.3, 4.617, 14.875], [-0.564, 2.863, 14.906], [-0.304, 8.31, 14.89], [-6.139, 2.721, 14.982], [-0.35, 5.781, 14.942], [-3.377, 3.955, 14.994], [-3.485, 1.465, 15.079], [-8.647, -0.855, 15.114], [-2.958, 7.024, 15.065], [-10.48, 2.713, 15.136], [-5.652, -0.186, 15.129], [-5.894, 5.765, 15.147], [-10.783, -2.887, 15.154], [-8.277, 2.813, 17.009], [-1.893, 4.89, 16.991], [-1.902, 0.697, 17.014], [-12.104, 0.691, 17.066], [-0.634, 7.048, 17.006], [-4.46, 4.927, 17.033], [-4.509, 0.684, 17.104], [-3.202, 2.797, 17.091], [-7.046, 0.721, 17.111], [-7.05, 4.913, 17.13], [-10.822, -1.404, 17.135], [-9.534, 4.935, 17.135], [-12.144, -3.555, 17.093], [-5.818, -1.421, 17.185], [-9.584, 0.754, 17.246], [-5.73, 2.843, 19.108], [-3.191, 7.087, 18.978], [-10.835, 2.807, 19.133], [-8.3, -1.439, 19.136], [-0.688, 2.799, 18.996], [-3.223, 1.41, 19.093], [-0.675, 5.67, 19.076], [-8.235, 1.46, 19.154], [-5.708, 5.656, 19.13], [-10.86, -2.86, 19.122], [-3.212, 4.252, 19.084], [-0.625, -0.061, 19.073], [-8.303, 4.196, 19.118], [-5.767, -0.007, 19.147], [-10.889, -0.046, 19.127], [-4.472, 0.692, 21.128], [-1.927, 4.926, 21.111], [-9.565, 0.704, 21.11], [-7.019, 4.95, 21.128], [-12.134, -3.556, 21.123], [-3.195, 2.811, 21.114], [-0.662, 7.06, 21.107], [-8.279, 2.831, 21.174], [-5.752, -1.424, 21.154], [-10.855, -1.431, 21.12], [-4.471, 4.926, 21.147], [-1.933, 0.694, 21.082], [-9.566, 4.943, 21.143], [-7.009, 0.702, 21.18], [-12.137, 0.692, 21.098], [-5.724, 2.808, 23.217], [-3.211, 7.051, 22.964], [-10.85, 2.85, 23.139], [-8.288, -1.41, 23.128], [-0.667, 2.815, 23.112], [-3.226, 1.396, 23.165], [-0.619, 5.654, 23.132], [-8.286, 1.419, 23.18], [-5.786, 5.646, 23.152], [-10.844, -2.82, 23.132], [-3.192, 4.179, 23.156], [-0.685, -0.011, 23.116], [-8.254, 4.254, 23.173], [-5.703, -0.007, 23.202], [-10.862, 0.009, 23.108]]}}], "notes_on_the_results": {"notes": ["in cells 1 and 2 the two interfaces together are rich in the semiconductor's anions, as the search could choose among a face's endings and add atoms; a real contact with fewer to draw on could have another barrier", "at electron barriers under 0.10 eV the Fermi level is inside r²SCAN's own conduction band, whose electrons may hold the barrier up", "in all of its cells the two crystals have mixed, so the interface isn't abrupt: the barrier there is that of the mixed layer found, and not of the contact's own crystal and face, and the interface energy includes the heat of that reaction, as far as this thin cell and short search let it go", "the search could add or remove atoms at the chemical potentials given, as if from a reservoir, and the interface energy includes what that gained; had the two crystals been their only source, with pure elements left over or the alloy's proportions shifted, the same cells would give 0.33 J/m², or less if those elements reacted in turn", "along (001) this ordered alloy is a stack of pure planes, and the search tried only three of each face's four endings, so which parent compound's layer meets the contact, and a surplus of up to a plane, may come from that limit or from only a slight preference"]}, "run_times": ["structure search with the learned potential PET-MAD, 2 runs (144 to 214 atoms): 720 to 1,020 s each on 16 vCPUs (AMD EPYC).", "r²SCAN relaxation in our DFT code (144 atoms): 380 s on 16 vCPUs (AMD EPYC).", "r²SCAN single point in our DFT code (144 atoms): 732 s on 60 vCPUs (Intel Xeon).", "r²SCAN relaxation in our DFT code (214 atoms): 273 s on 60 vCPUs (AMD EPYC).", "r²SCAN single point in our DFT code (214 atoms): 250 s on 60 vCPUs (Intel Xeon)."]}